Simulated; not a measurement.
{"series": "The hops that limit the travel of guests between the sites in zinc-blende BN, at the charge 0", "what_changes": "the guest", "about": "These values are gathered from the members' own records, and the series may have further members that aren't given here. A pair of members is compared in the methods that have both. The methods disagree on it if two put it in opposite orders, each by more than any stated margin, and it's otherwise too close to tell if one is within that margin. Signs are counted likewise. A percentage is null where the mean size is within the margin. Agreement between methods doesn't show that they're right.", "quantities": [{"quantity": "the migration volume, in Å³", "methods_and_checks": ["Plane-wave PAW DFT, from supercells' stresses, with each method on its own lattice. This kind missed its check against measurements. The main methods missed five measured migration volumes, all small, by 93% of their mean size on average. Only one was in a host with a gap, germanium, where r²SCAN has the right sign but over twice the size. No saddle's anisotropy was checked. A migration volume can depend on the supercell's size, mostly in oxides and Ge. In r²SCAN a larger supercell changed 13 of 77 migration volumes by over 10% and 0.5 Å³, with a median of 19% among those. Ten of them were among the 32 in oxides, and two among the five in Ge."], "members": [{"member": "an interstitial Ag", "note": "In its lowest form the added Ag has taken a site of B, and the lattice nearby has made room for the B that it ousted.", "r²SCAN": 0.1, "HSE06": 0.0, "PBEsol": 0.2}, {"member": "an interstitial Ar", "note": "The atom that moves most is N.", "r²SCAN": 0.8, "HSE06": 0.8, "PBEsol": 0.9}, {"member": "an interstitial C", "note": "The atom that moves most is N.", "r²SCAN": -0.1, "HSE06": -0.2, "PBEsol": -0.2}, {"member": "an interstitial Co", "r²SCAN": -1.0, "HSE06": -1.1, "PBEsol": -0.9}, {"member": "an interstitial Cr", "r²SCAN": 2.7, "HSE06": 2.8, "PBEsol": 1.9}, {"member": "an interstitial Fe", "r²SCAN": 1.1, "HSE06": 1.1, "PBEsol": 1.1}, {"member": "an interstitial Ge", "note": "The atom that moves most is B. In its lowest form the added Ge has taken a site of B, and the lattice nearby has made room for the B that it ousted.", "r²SCAN": -0.3, "HSE06": -0.4, "PBEsol": -0.5}, {"member": "an interstitial He", "r²SCAN": 1.6, "HSE06": 1.5, "PBEsol": 1.5}, {"member": "an interstitial Mn", "note": "By the search, a change of spin on the way could lower the barrier.", "r²SCAN": 2.5, "HSE06": 2.3, "PBEsol": 1.2}, {"member": "an interstitial Ni", "r²SCAN": -0.1, "HSE06": -0.3, "PBEsol": 0.1}, {"member": "an interstitial O", "r²SCAN": 1.3, "HSE06": 1.2, "PBEsol": 1.3}, {"member": "an interstitial Pd", "note": "The atom that moves most is B. In its lowest form the added Pd has taken a site of N, and the lattice nearby has made room for the N that it ousted.", "r²SCAN": -0.7, "HSE06": 0.0, "PBEsol": -0.3}, {"member": "an interstitial Pt", "note": "The atom that moves most is B. In its lowest form the added Pt has taken a site of N, and the lattice nearby has made room for the N that it ousted.", "r²SCAN": -1.1, "HSE06": -1.1, "PBEsol": -1.2}, {"member": "an interstitial S", "note": "In its lowest form the added S has taken a site of N, and the lattice nearby has made room for the N that it ousted.", "r²SCAN": -0.4, "HSE06": -0.7, "PBEsol": -0.6}, {"member": "an interstitial Si", "note": "The atom that moves most is B. In its lowest form the added Si has taken a site of B, and the lattice nearby has made room for the B that it ousted.", "r²SCAN": 2.8, "HSE06": 2.6, "PBEsol": 2.5}, {"member": "an interstitial Zn", "note": "In its lowest form the added Zn has taken a site of B, and the lattice nearby has made room for the B that it ousted.", "r²SCAN": -1.8, "HSE06": -1.8, "DD-r²SCAN": -1.8}], "agreement": {"margin": 0.7, "all methods": {"on_each_member's_sign": {"agree": 10, "disagree": 0, "too_close_to_tell": 6}, "on_each_pair's_order": {"agree": 79, "disagree": 0, "too_close_to_tell": 41}}, "HSE06 against r²SCAN": {"on_each_member's_sign": {"agree": 10, "disagree": 0, "too_close_to_tell": 6}, "on_each_pair's_order": {"agree": 86, "disagree": 0, "too_close_to_tell": 34}, "mean_difference": -0.0438, "mean_absolute_difference_as_percent_of_the_mean_size": 12.5, "mean_absolute_difference_in_changes_between_members_as_percent_of_their_mean_size": 12.1}, "PBEsol against r²SCAN": {"on_each_member's_sign": {"agree": 9, "disagree": 0, "too_close_to_tell": 6}, "on_each_pair's_order": {"agree": 66, "disagree": 0, "too_close_to_tell": 39}, "mean_difference": -0.147, "mean_absolute_difference_as_percent_of_the_mean_size": 24.1, "mean_absolute_difference_in_changes_between_members_as_percent_of_their_mean_size": 27.3}}}]}